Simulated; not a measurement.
{"formula": "Li2BaAsP", "space_group": "I4mm", "property": "spin–orbit splittings at the band edges", "method": {"name": "r²SCAN with spin–orbit coupling", "program": "dft", "known_error": "In our tests on 11 semiconductors with no atom heavier than tellurium, r²SCAN's split-off energies were typically 5% under the measured ones (in Carrier and Wei, arXiv:cond-mat/0403409), while its gaps are usually too narrow, and its spin splittings have had only one test against measurement (Sakano et al., arXiv:1205.3005)."}, "notes": ["The bands, and so the gap, were made self-consistent with spin–orbit coupling, with no atom moved.", "Coordinates of k are in the reciprocal axes of the conventional cell."], "structure": {"cell": {"a": 4.498, "c": 10.395}, "sites": [["Li", "4b", 0, 0.5, 0], ["Ba", "2a", 0, 0, 0.2458], ["As", "2a", 0, 0, 0.8629], ["P", "2a", 0, 0, 0.6307]], "relaxed_in": "r²SCAN", "starting_structure": "a calculated one from the Open Quantum Materials Database"}, "values": {"r²SCAN_gap_without_the_coupling_eV": 0.54, "r²SCAN_gap_with_the_coupling_eV": 0.53, "valence_top_at": "zone-boundary point k = (0, 0, 1)", "conduction_bottom_at": "zone-boundary point k = (0.5, 0.5, 0.5)", "valence_spin_splitting_meV": 0, "valence_spin_splitting_coefficient_α_eV_Å": "under 0.05", "conduction_spin_splitting_meV": 0}, "ground_state": {"method": "r²SCAN", "program": "dft", "energy_above_hull_meV_per_atom": 8, "magnetic_order": "none"}, "notes_on_the_results": {"notes": ["Without the coupling, neither edge is a threefold level that lies clear of the other bands, so no split-off energy is given.", "Spins at the valence edge: the band's two branches lie within 1 meV of each other. Near the zone-boundary point k = (0, 0, 1) they have no splitting that is linear in k, or one with a coefficient under 0.05 eV Å. The fit gives about 0.007, which is too small to be resolved here.", "Spins at the conduction edge: the band's two branches lie within 1 meV of each other. The edge is a valley away from the k-points at which time reversal makes them meet, so it has no linear coefficient.", "The remaining notes are on the crystal's structure and ground state.", "At its size, the gap in r²SCAN is typically 20 to 40% too narrow, by our tests, and can be under half the real one."]}, "run_times": {"this_property": ["r²SCAN+SOC single point with band energies (5 atoms, 147 k-points, with a search for the band edges over many further k-points): 7 s on 16 vCPUs (AMD EPYC)."]}}